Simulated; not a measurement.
{"formula": "Sr2PbSe3", "space_group": "Immm", "property": "band gap", "method": {"name": "HSE06, without phonons or spin–orbit coupling, but for the values that name the coupling", "program": "dft", "known_error": "In our tests on 56 compounds of Tl, Pb or Bi, HSE06 without spin–orbit coupling missed the measured gap by 0.5 eV on average, and was usually too wide."}, "notes": ["The change that spin–orbit coupling makes to the gap is from HSE06 made self-consistent with it.", "In our tests on 16 gaps under 4 eV, HSE06 with the coupling was 0.2 eV narrower than measured on average, and it can be 1 eV narrower in an ionic crystal.", "Coordinates of k are in the reciprocal axes of the conventional cell."], "structure": {"cell": {"a": 4.393, "b": 6.203, "c": 13.21}, "sites": [["Sr", "4i", 0, 0, 0.3344], ["Pb", "2a", 0, 0, 0], ["Se", "2d", 0.5, 0, 0.5], ["Se", "4j", 0.5, 0, 0.1669]], "relaxed_in": "r²SCAN+rVV10", "starting_structure": "a calculated one from the Alexandria database"}, "values": {"band_gap_eV": 2.56, "gap_type": "indirect", "valence_top_at": "zone-boundary point k = (0, 0.5, 0.5)", "conduction_bottom_at": "zone-boundary point k = (0.5, 0.5, 0)", "least_direct_gap_eV": 2.62, "least_direct_gap_at": "zone-boundary point k = (0.5, 0.5, 0)", "band_gap_with_spin_orbit_eV": 2.1, "gap_type_with_spin_orbit": "direct, or nearly so", "least_direct_gap_with_spin_orbit_eV": 2.1}, "ground_state": {"method": "r²SCAN+rVV10", "program": "dft", "energy_above_hull_meV_per_atom": 8, "band_gap_eV": 2.3, "band_gap_with_spin_orbit_eV": 1.84, "magnetic_order": "none"}, "run_times": {"this_property": ["HSE06 single point with band energies, 2 runs (6 atoms): 8 s (32 k-points, bands at 1 k-point) and 11 s (48 k-points, bands at 4 k-points) on 16 vCPUs.", "HSE06+SOC single point with band energies (6 atoms, 32 k-points, bands at 1 k-point): 31 s on 16 vCPUs (AMD EPYC).", "Together these used 13 vCPU-minutes."]}}